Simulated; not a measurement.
{"formula": "Ba2AgAs3", "space_group": "Fmmm", "property": "band gap", "method": {"name": "HSE06, without phonons or spin–orbit coupling", "program": "dft", "known_error": "In our tests HSE06 closed several narrow gaps, of up to 0.3 eV, and an optical one of 0.75 eV. A zero can also be false where the real crystal has a lower symmetry."}, "structure": {"cell": {"a": 9.283, "b": 9.672, "c": 15.063}, "sites": [["Ba", "8f", 0.25, 0.25, 0.25], ["Ba", "8g", 0.2357, 0, 0], ["Ag", "8i", 0, 0, 0.3269], ["As", "8i", 0, 0, 0.1592], ["As", "16m", 0, 0.2248, 0.4169]], "relaxed_in": "r²SCAN+rVV10", "starting_structure": "a calculated one from the Alexandria database"}, "values": {"band_gap_eV": 0.0}, "ground_state": {"method": "r²SCAN+rVV10", "program": "dft", "energy_above_hull_meV_per_atom": 96, "band_gap_eV": 0.0, "magnetic_order": "none"}, "run_times": {"this_property": ["HSE06 single point with band energies (12 atoms, 45 k-points, bands at 7 k-points): 39 s on 16 vCPUs (AMD EPYC)."]}}